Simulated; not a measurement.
{"material": "amorphous Ge₂₆P₁₄Si₇Te₅₃", "nominal_atomic_percent": {"Ge": 26.0, "P": 14.0, "Si": 7.0, "Te": 53.0}, "how_its_cells_were_made": "A learned potential (a NEP) cooled 6 melts of about 100 atoms (starting temperature 1200 K) at 0.7 K/ps, under 0.3 GPa, and another, PET-MAD, annealed them. VASP, in r²SCAN+rVV10 without spin, then relaxed each glass's atoms and volume at 0 K. The melts were cooled under a load, which was chosen to bring six trial glasses near their measured densities. So fast a quench leaves more disorder than a real glass has, and the composition may really crystallise or unmix.", "cell": "Number 5 of 6. One cell's values scatter about the glass's.", "atoms_in_the_cell": {"Ge": 26, "P": 14, "Si": 7, "Te": 53}, "structure": {"method": "A learned potential's quench, last relaxed in r²SCAN+rVV10 by our DFT code.", "cubic_cell_side_angstrom": 14.601, "positions_angstrom": {"Ge": [[6.46, 13.01, 4.11], [6.18, 2.27, 3.81], [13.22, 2.93, 2.92], [11.09, 2.7, 14.39], [8.79, 14.06, 6.44], [2.74, 5.02, 14.13], [13.39, 4.92, 6.01], [8.88, 12.4, 12.28], [12.99, 11.44, 9.42], [0.76, 1.4, 8.37], [11.74, 5.76, 11.54], [11.11, 9.69, 3.12], [10.26, 5.54, 3.91], [5.39, 10.7, 11.68], [5.48, 13.15, 7.69], [7.85, 1.88, 12.12], [3.05, 10.2, 6.22], [0.63, 13.8, 0.7], [2.75, 13.06, 4.14], [3.11, 11.19, 0.62], [14.26, 8.68, 13.21], [2.14, 4.17, 5.38], [3.59, 1.07, 0.01], [14.15, 10.04, 5.66], [4.26, 3.74, 7.51], [10.07, 1.64, 10.75]], "P": [[8.7, 8.21, 6.34], [10.94, 8.57, 8.85], [9.69, 10.35, 13.16], [12.53, 12.22, 13.53], [9.11, 5.72, 8.41], [8.49, 13.45, 14.35], [5.27, 11.27, 13.97], [9.08, 6.05, 6.15], [13.4, 14.23, 13.9], [7.59, 10.71, 1.87], [8.76, 7.97, 8.6], [6.35, 9.62, 0.39], [4.37, 2.57, 9.65], [10.96, 11.82, 1.98]], "Si": [[7.88, 8.98, 13.44], [9.27, 11.45, 0.54], [2.66, 3.61, 10.71], [6.28, 13.3, 14.33], [12.79, 11.11, 0.9], [7.08, 5.31, 5.36], [10.89, 8.76, 6.59]], "Te": [[5.57, 0.4, 12.54], [11.26, 3.29, 4.89], [12.46, 7.43, 5.12], [1.7, 8.18, 5.2], [1.45, 12.24, 6.49], [14.1, 11.09, 11.93], [8.51, 0.36, 4.02], [5.53, 5.9, 8.46], [8.66, 8.6, 2.72], [7.39, 0.4, 8.43], [10.79, 2.14, 8.18], [7.51, 11.75, 6.39], [3.34, 5.82, 11.7], [6.52, 3.98, 11.25], [11.17, 11.04, 5.55], [0.55, 3.93, 9.31], [8.5, 2.76, 14.52], [3.08, 10.89, 10.46], [14.26, 6.88, 11.34], [14.04, 13.96, 9.54], [0.67, 1.93, 5.82], [4.76, 3.55, 0.4], [11.67, 0.38, 0.91], [5.15, 6.86, 5.86], [12.83, 8.58, 0.88], [8.74, 6.76, 14.26], [6.72, 3.04, 6.43], [2.3, 12.99, 13.43], [7.04, 12.26, 10.41], [1.65, 1.17, 2.01], [4.22, 9.35, 8.42], [3.8, 3.96, 3.18], [12.18, 2.91, 11.99], [1.38, 6.08, 7.26], [11.96, 4.69, 1.22], [5.1, 14.13, 1.76], [14.22, 9.43, 8.32], [3.09, 0.45, 9.33], [2.4, 8.85, 13.68], [7.63, 4.7, 3.0], [0.43, 3.74, 13.95], [10.39, 10.99, 9.36], [11.3, 14.29, 7.09], [0.2, 11.78, 2.3], [2.55, 7.02, 1.19], [10.85, 13.76, 11.17], [0.14, 5.1, 3.63], [4.62, 0.03, 5.46], [4.4, 10.8, 4.08], [8.78, 5.59, 11.66], [11.65, 5.49, 8.81], [1.68, 1.86, 12.31], [6.33, 8.3, 11.59]]}}, "density": {"method": "The volume that VASP's r²SCAN+rVV10 gave after the learned potential's quench.", "known_error": "It was about 4% under the measured density in 32 chalcogenide glasses and films.", "g_per_cm3": 4.95}, "thermal_conductivity": {"method": "Calculated by the harmonic theory of Allen and Feldman, in r²SCAN+rVV10 without spin, by our plane-wave PAW DFT code. That relaxed the cell's atoms again at its volume, to 0.003 eV/Å, and found its force constants by perturbation theory, at 300 eV and Γ. They were interpolated to 4×4×4 wavevectors. The long-ranged forces of the Born charges are left out in this cell, where the filled and empty levels at that k-point, which may be a defect's, lie within 0.5 eV, and the levels there are smeared by 0.05 eV. A mode's diffusivity sums its couplings to the others by the heat flux, and we gave that sum's delta function a Gaussian's standard deviation of 0.36 meV, which is four spacings of the lower half of the modes. The modes have Bose–Einstein statistics, and the structure is frozen at every temperature. Anharmonicity, the long free paths of sound waves, any electrons' heat and a film's interfaces are left out.", "known_error": "It usually reads low, and it failed its check on changes. For about 35 chalcogenide glasses and films at room temperature, it gave a median of about 0.75 of the measured value, and 0.6 to 1.15 for eight in ten. Most bulk selenides read about 0.7, as did Ge₂Sb₂Te₅, the best-measured film, while one laboratory's films and two Te-rich glasses mostly read high. It followed the changes among bulk Ge–Ga–Se glasses, but among like tellurides it did worse than assuming none. Other temperatures are unchecked, and many such glasses soften or crystallise below 600 K.", "at_300_k_w_per_m_k": 0.136, "along_x_y_and_z_at_300_k_w_per_m_k": [0.148, 0.138, 0.122], "by_temperature_w_per_m_k": {"100 K": 0.127, "150 K": 0.132, "200 K": 0.134, "250 K": 0.135, "300 K": 0.136, "400 K": 0.137, "500 K": 0.137, "600 K": 0.137}}, "run_times": ["r²SCAN+rVV10 relaxation, perturbation theory and Allen–Feldman sums in our DFT code (100 atoms): 845 s on 16 vCPUs (AMD EPYC)."]}